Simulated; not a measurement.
{"formula": "Ni5RhIn3Sn3", "space_group": "Pmm2", "property": "plasma frequency and Fermi velocity", "method": {"name": "r²SCAN", "program": "The DFT code and BoltzTraP2 26.3.1", "known_error": "In our tests on 28 metals, its plasma frequencies missed the measured ones by 13% in the median and were mostly too high, most of all in the magnets Fe and FeSn, at 1.7 and 2.6 times the measured."}, "notes": ["BoltzTraP2 interpolated the bands from 2925 irreducible k-points. The sums over the Fermi surface are at 300 K, without spin–orbit coupling. The plasma frequency is Drude's, unscreened. All electrons are taken to have one mean free path λ, which isn't calculated. Correlations that make electrons heavier are left out."], "structure": {"cell": {"a": 4.387, "b": 5.227, "c": 9.126}, "sites": [["Ni", "1a", 0, 0, 0], ["Ni", "2g", 0, 0.2473, 0.2437], ["Ni", "2g", 0, 0.2486, 0.7564], ["Rh", "1b", 0, 0.5, 0.5017], ["In", "1c", 0.5, 0, 0.1644], ["In", "1c", 0.5, 0, 0.8375], ["In", "1d", 0.5, 0.5, 0.3245], ["Sn", "1a", 0, 0, 0.4971], ["Sn", "1b", 0, 0.5, 0.002], ["Sn", "1d", 0.5, 0.5, 0.6729]], "relaxed_in": "r²SCAN", "starting_structure": "a calculated one, made by putting other elements into a structure from the Materials Project or the Crystallography Open Database and relaxing it with the learned potential PET-OMat"}, "values": {"plasma_frequency_eV": 4.7, "rms_fermi_velocity_1e5_m_per_s": 5.34, "resistivity_times_mean_free_path_1e-16_ohm_m2": 13.3, "lowest_plasma_frequency_eV": 2.66, "highest_plasma_frequency_eV": 6.89, "resistivity_times_mean_free_path_along_best_axis_1e-16_ohm_m2": 7.04, "resistivity_times_mean_free_path_along_worst_axis_1e-16_ohm_m2": 36.4}, "ground_state": {"method": "r²SCAN", "program": "dft", "energy_above_hull_meV_per_atom": 34, "magnetic_order": "none"}, "notes_on_the_results": {"notes": ["The plasma frequency is 6.89 eV along a, 3.42 along b and 2.66 along c, with a root mean square of 4.70. On their own k-mesh, these sums have 0.52 states per eV and atom at the Fermi level.", "The resistivity times λ is 7.04 × 10⁻¹⁶ Ω m² along a, 17.9 along b and 36.4 along c, with a harmonic mean of 13.3."]}, "run_times": {"this_property": ["r²SCAN single point with band energies, 16 runs (12 atoms, 240 k-points): from 14 s (bands at 72 k-points) to 51 s (bands at 385 k-points) on 16 vCPUs (AMD EPYC), summing to 9.4 min.", "BoltzTraP2, band interpolation and Boltzmann transport, 5 runs (12 atoms): from 4 s (10 bands, 72 irreducible k-points) to 59 s (10 bands, 2,925 irreducible k-points) on 4 vCPUs (AMD EPYC), summing to 82 s.", "Together these used 2.6 vCPU-hours."]}}